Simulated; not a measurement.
{"formula": "Fe2NiRuP2", "space_group": "Pmc2_1", "property": "a calculation that gave no result", "of": {"calculation": "magnetocrystalline anisotropy", "settings": {"functional": "r2SCAN", "self-consistent": false}}, "method": {"name": "magnetocrystalline anisotropy, for the crystal as relaxed in r²SCAN", "program": "dft"}, "notes": ["The remaining notes are on the crystal's structure and ground state.", "r²SCAN puts the magnetic metals Cr, Fe and Co too low in energy beside many of their compounds, so one that has been made can seem unstable, most of all where that element is among its competing phases.", "r²SCAN can give a metal moments that are too large, or that the real one lacks, and can choose the wrong order."], "structure": {"cell": {"a": 3.569, "b": 6.604, "c": 5.783}, "sites": [["Fe", "2a", 0, 0.0739, 0], ["Fe", "2b", 0.5, 0.1815, 0.335], ["Ni", "2a", 0, 0.3194, 0.6068], ["Ru", "2b", 0.5, 0.408, 0.9427], ["P", "2a", 0, 0.3612, 0.2224], ["P", "2b", 0.5, 0.1254, 0.7081]], "relaxed_in": "r²SCAN", "starting_structure": "a calculated one from the Open Quantum Materials Database"}, "ground_state": {"method": "r²SCAN", "program": "dft", "energy_above_hull_meV_per_atom": 22, "magnetic_order": "ferromagnetic"}, "notes_on_the_results": {"notes": ["The anisotropy is not settled, since spin–orbit coupling cants the spins or mixes the levels too strongly for second variation to hold. Second variation gives K = 0.209 MJ/m³, which isn't given as a value. Spin–orbit coupling is added to the collinear state by second variation. In r²SCAN the spin moments within atomic spheres are Fe1 2.41, Fe2 0.99, Ni 0.13, Ru 0.09, P1 −0.04, P2 −0.04 μB. The net spin moment gives μ₀M = 0.59 T. The finest k-mesh has 10,206 points, with 84 empty bands and a smearing of 0.1 eV."]}, "run_times": {"this_calculation": ["r²SCAN single point with force-theorem magnetic anisotropy, 3 runs (12 atoms, 378 k-points, spin-polarised): from 2.0 min to 12 min (10,206-point k-mesh for the non-self-consistent bands) on 16 vCPUs (AMD EPYC), summing to 20 min.", "pymatgen, Ewald sums of magnetic dipoles: 1 s on 4 vCPUs (AMD EPYC).", "Together these used 5.3 vCPU-hours."]}}